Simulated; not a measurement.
{"step": "SiCl3I* → SiCl3* + I*", "face": "PtSi(011)", "about": "Part of a network of reactions for the thermal atomic layer deposition of PtSi on itself. The slab was cut from the crystal at rev-vdW-DF2's lattice (a = 5.657, b = 3.626, c = 5.967 Å), and is 8.2 Å thick, with its lowest 50% of atoms held and Si outermost. In rev-vdW-DF2 it had the lowest surface energy of 37 endings of 9 low-index faces that aren't polar, each in its smallest cell, at chemical potentials midway between those of the film's equilibria with its two neighbouring solids. In rev-vdW-DF2's tests of this slab with Cl, CO and an adatom, a finer k-mesh than the energies' moved an energy of adsorption by up to 0.02 eV (1.4%), and more held layers by 0.11 eV (9.7%), where the percentages are of those energies' mean size.", "method": "Plane-wave PAW DFT in our DFT code. rev-vdW-DF2 made the structures and vibrations, from starts that learned potentials proposed, and r²SCAN+rVV10, optB88-vdW and RPBE are single points on those structures. optB88-vdW is close kin to rev-vdW-DF2, so their agreement shows little, and RPBE has no dispersion, so it binds large fragments too weakly. A star marks what is adsorbed. Each fragment is alone in its cell on a clean face, where a film that grows is crowded and rough. Energies are electronic, with no zero-point energy unless they say so. The slab is Pt48Si48, with its lowest 48 atoms held, in a cell of 1.58 nm² by 27.5 Å, with a dipole correction. Its k-mesh is 2×2 shifted for structures and 2×2 shifted for energies, which are extrapolated from a Gaussian smearing of 0.2 eV. Each energy had a search for lower electronic states. rev-vdW-DF2's also tested for a magnet, and the other methods have spin only where it found one. Wavenumbers are with the slab held still, so by the reduced mass the stretch of a bond to one of its atoms is too low, by up to about half where that atom is much the lighter. Reactants and products are each at their lowest found, and apart, from runs that aren't among those timed here. For a metal complex that any cycle doses, a whole silane, H2, O2, O3 and N2O, that is only among the forms in which it lands from the gas. Free molecules and solids were relaxed in rev-vdW-DF2 too, in cells and meshes of their own, and each method has one cutoff for them and the slab. Atoms count as bonded within 1.22 times the sum of their covalent radii plus 0.1 Å, and hollows of different stacking aren't told apart.", "search": "The learned potential PET-MAD began 18 scans and 40 guesses with the bonds half made, and refined the lowest, which it also tried at 24 other places. Another learned potential climbed from 32 copies of the lowest tops. DFT tried 2 of the lowest paths, and a lower one may exist. Moves between sites and conformers are taken to be faster than the step. One calculator jumped between all these structures, which is the likely cause of any warning on its trajectory's energy.", "known_errors": ["Against 15 barriers of small molecules on Ru, Rh, Ir and NiAl, derived from measurements (three are those of functionals that match molecular beams, one of them RPBE), the mean absolute error was 0.41 eV (46% of the mean size) in rev-vdW-DF2, 0.50 (55%) in r²SCAN+rVV10, 0.35 (39%) in optB88-vdW and 0.16 (18%) in RPBE. On average rev-vdW-DF2 put the 7 from the gas 0.56 eV (77%) too low, the 5 splittings on the surface 0.29 eV (31%) too low and the 3 recombinations 0.28 eV (22%) too high. In rev-vdW-DF2, 29 differences between them of over 0.2 eV (0.87 on average) were 58% off, and 86% had the right sign. So rev-vdW-DF2 missed our pass mark (0.2 eV and 25%, with differences under 50% off and 85% right in sign). RPBE met it. Trends between faces are barely tested. No measured case had a halogen, a precursor or a large ligand, or was on Mo or a silicide.", "A random 162 steps were searched again on PET-MAD alone, about three times as hard and from another seed. In rev-vdW-DF2 its top was over 0.1 eV lower (about 14% of a typical barrier) in 24, and that much higher in 11. Only 10 of the lower ones were converged saddles that lead to the products, and those were at most 0.5 eV lower.", "As a test of the program alone, VASP made r²SCAN+rVV10 single points on the same structures for 1099 steps of smaller fragments without spin. Its barriers differed from our DFT code's by a mean 0.004 eV (0.6% of their mean size), and by at most 0.03."], "outcome": "The top is a saddle that was converged on DFT's forces, with a negative curvature along its mode. DFT relaxations from its two sides gave the structures before and after it. Those could stop at 0.05 eV/Å, so either may be a shelf and no true minimum.", "top_above_the_reactants_eV": {"rev-vdW-DF2": 0.41, "r²SCAN+rVV10": 0.41, "optB88-vdW": 0.45, "RPBE": 0.48, "range": "0.07 eV, 16% of their mean size (0.04 eV without RPBE)"}, "top_above_the_free_molecule_eV": {"rev-vdW-DF2": -0.07, "r²SCAN+rVV10": -0.13, "optB88-vdW": -0.15, "RPBE": 0.76, "range": "0.91 eV, 328% of their mean size (0.08 eV without RPBE)", "signs": "differ, but only by RPBE's"}, "reaction_energy_eV": {"rev-vdW-DF2": -1.61, "r²SCAN+rVV10": -1.87, "optB88-vdW": -1.58, "RPBE": -1.51, "range": "0.36 eV, 22% of their mean size (0.29 eV without RPBE)", "signs": "agree"}, "rates": {"about": "By transition-state theory, at kT/h over the highest in free energy of the top and the two sides, with no tunnelling, diffusion or count of equivalent paths. Where two fragments meet, a constant is per site, and is to be multiplied by both coverages. The adsorbate's atoms vibrate harmonically on a rigid slab, with imaginary modes and those under 50 cm⁻¹ raised to that, which understates the entropy of what is loosely bound.", "°C": [200, 300, 400], "forward": {"rev-vdW-DF2_zero_point_change_to_the_top_eV": -0.02, "rev-vdW-DF2_prefactor_over_the_top_at_300_°C_per_s": "2.6e+12", "log10_rate_constant_per_s": {"rev-vdW-DF2": [8.2, 9.0, 9.5], "r²SCAN+rVV10": [8.2, 9.0, 9.5], "optB88-vdW": [7.8, 8.6, 9.2], "RPBE": [7.4, 8.3, 8.9], "range": [0.8, 0.7, 0.6], "range_without_RPBE": [0.4, 0.4, 0.3]}}, "backward": {"rev-vdW-DF2_zero_point_change_to_the_top_eV": -0.01, "rev-vdW-DF2_prefactor_over_the_top_at_300_°C_per_s": "3.2e+12", "log10_rate_constant_per_s": {"rev-vdW-DF2": [-8.9, -5.2, -2.5], "r²SCAN+rVV10": [-11.7, -7.4, -4.5], "optB88-vdW": [-9.0, -5.2, -2.6], "RPBE": [-8.7, -5.0, -2.3], "range": [3.0, 2.4, 2.2], "range_without_RPBE": [2.8, 2.2, 2.0]}}, "from_the_gas": {"about": "Of an ideal gas that is trapped at every collision, and then either leaves or takes this step, on 15 sites a nm².", "collisions_per_site_and_s_at_10_Pa": [5000.0, 4500.0, 4200.0], "log10_chance_per_collision": {"rev-vdW-DF2": [-4.0, -4.0, -3.9], "r²SCAN+rVV10": [-3.4, -3.5, -3.5], "optB88-vdW": [-3.2, -3.2, -3.3], "RPBE": [-12.9, -11.3, -10.1], "range": [9.7, 8.1, 6.8], "range_without_RPBE": [0.8, 0.8, 0.6]}}}, "in_rev-vdW-DF2": {"apart": {"SiCl3I*": "no bond to the slab", "SiCl3*": "Si to 1 Si", "I*": "I to 1 Si"}, "along_the_path": {"before": {"eV_against_the_top_on_the_structures_mesh": -0.38, "parting_Si2–I5_Å": 2.45, "bonded": "no bond to the slab"}, "top": {"eV_against_the_top_on_the_structures_mesh": 0.0, "parting_Si2–I5_Å": 2.56, "bonded": "I to 1 Si"}, "after": {"eV_against_the_top_on_the_structures_mesh": -1.99, "parting_Si2–I5_Å": 4.35, "bonded": "Si to 1 Si; I to 1 Si"}}, "at_the_top": {"bonds_to_the_slab_Å": {"I5–Si(s)": [2.9]}, "own_bonds_Å": {"Cl1–Si2": 2.08, "Si2–Cl3": 2.06, "Si2–Cl4": 2.05, "Si2–I5": 2.56}, "bader_charge_e": -0.01, "bader_charges_e": {"Cl1": -0.71, "Si2": 2.4, "Cl3": -0.71, "Cl4": -0.72, "I5": -0.27}, "work_function_eV": {"clean": 5.07, "with_it": 4.97}, "largest_move_of_a_slab_atom_Å": 0.16, "wavenumbers_cm-1": "119i 10 17 18 51 58 87 110 124 141 195 264 435 498 574", "structure_Å": "Cl1 0.00 0.00 5.17; Si2 -0.03 -0.42 3.14; Cl3 -0.03 -2.48 3.14; Cl4 -1.71 0.56 2.50; I5 2.23 0.69 2.66; Si(s) 2.39 1.38 -0.16"}}, "notes": ["SiCl3I* is taken as it lands from the gas, with no full bond from its Si to the slab. A form with one may be much lower, and may be the one in which it lands on another face.", "In RPBE the reactant lies above the free molecule at this structure, so that method's rates here mean little."], "run_times": ["a search for a fragment's poses with the learned potential PET-MAD (101 atoms): 491 s on 16 vCPUs (AMD EPYC).", "a search for a step's saddles with the learned potential PET-MAD (101 atoms): 1,824 s on 16 vCPUs (Intel Xeon).", "rev-vdW-DF2 search for a saddle and its ends in our DFT code, with the learned potential PET-MAD choosing the steps (101 atoms): 1,518 s on 16 vCPUs (AMD EPYC).", "rev-vdW-DF2 relaxation of a slab in our DFT code (96 atoms): 43 s on 16 vCPUs (AMD EPYC).", "rev-vdW-DF2 single point on a slab in our DFT code, with a search for lower electronic states, 3 runs (96 to 101 atoms): 36 to 896 s each on 16 vCPUs (AMD EPYC, Intel Xeon).", "r²SCAN+rVV10 single point on a slab in our DFT code, with a search for lower electronic states, 2 runs (96 to 101 atoms): 139 to 244 s each on 16 vCPUs (AMD EPYC, Intel Xeon).", "optB88-vdW single point on a slab in our DFT code, with a search for lower electronic states, 2 runs (96 to 101 atoms): 39 to 68 s each on 16 vCPUs (AMD EPYC).", "RPBE single point on a slab in our DFT code, with a search for lower electronic states, 2 runs (96 to 101 atoms): 25 to 38 s each on 16 vCPUs (AMD EPYC).", "searches for saddles and their ends with a learned potential, and not DFT (101 atoms): 23 s on one shared H100.", "rev-vdW-DF2 force constants of an adsorbate by finite differences in our DFT code (101 atoms): 1,913 s on 16 vCPUs (AMD EPYC)."]}